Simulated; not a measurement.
{"formula": "NdBi2O4Cl", "space_group": "P4/mmm", "property": "dielectric response", "method": {"name": "r²SCAN perturbation theory, at 0 K", "program": "our DFT code", "known_error": "In our tests of r²SCAN on salts of Pb or Bi, without spin–orbit coupling, the static permittivity was typically 17% from the measured one and up to 68% (12 crystals), and no electronic permittivity under 10 was compared with a measurement, but no tested crystal had 4f in the core."}, "notes": ["The indices and the reflectance, at normal incidence, hold well below the gap and above the vibrations, and the polarisability is by Clausius and Mossotti's relation. A single permittivity is a mean over directions, and the single index and the reflectance follow from the mean electronic permittivity. The principal indices are listed lowest first, and the birefringence is their spread.", "Tensors have x along a and y in the plane of a and b, and a Born tensor is that of the atom at its site's listed position, with a row for each direction of the field.", "The listed frequencies are harmonic, at Γ and transverse, with each degenerate set given once. Stability away from Γ wasn't calculated.", "The remaining notes are on the crystal's structure and ground state.", "Nd is calculated as trivalent, with its 4f electrons held in the core, so their moment and levels are left out. Its PAW file is pslibrary's, regenerated with an added f projector that was set by agreement with VASP.", "The gap in r²SCAN is typically 20 to 30% too narrow, by our tests.", "With spin–orbit coupling a gap in r²SCAN is usually too narrow, so it needn't be nearer the real one than the gap without.", "The ground state's values with spin–orbit coupling are our DFT code's without it, plus the changes that VASP finds in r²SCAN, since our DFT code can't add it with our PAW files that hold 4f electrons in the core."], "caution": "The crystal's structure or ground state is in some doubt; see the notes after the results.", "structure": {"cell": {"a": 3.925, "c": 9.087}, "sites": [["Nd", "1a", 0, 0, 0], ["Bi", "2h", 0.5, 0.5, 0.281], ["O", "4i", 0, 0.5, 0.1621], ["Cl", "1b", 0, 0, 0.5]], "relaxed_in": "r²SCAN", "starting_structure": "a measured one from the Crystallography Open Database"}, "values": {"static_permittivity": 30.2, "electronic_permittivity": 5.17, "ionic_permittivity": 25.0, "refractive_index": 2.27, "principal_refractive_indices": [2.161, 2.329, 2.329], "birefringence": 0.167, "reflectance_below_the_gap": 0.151, "electronic_polarisability_Å3_per_formula_unit": 19.4, "static_permittivity_tensor": [[37.5, 0, 0], [0, 37.5, 0], [0, 0, 15.6]], "electronic_permittivity_tensor": [[5.42, 0, 0], [0, 5.42, 0], [0, 0, 4.67]], "born_charges_e": [{"site": "Nd", "mean": 4.23, "tensor": [[3.78, 0, 0], [0, 3.78, 0], [0, 0, 5.14]]}, {"site": "Bi", "mean": 4.28, "tensor": [[5.11, 0, 0], [0, 5.11, 0], [0, 0, 2.62]]}, {"site": "O", "mean": -2.73, "tensor": [[-3.87, 0, 0], [0, -2.18, 0], [0, 0, -2.15]]}, {"site": "Cl", "mean": -1.86, "tensor": [[-1.9, 0, 0], [0, -1.9, 0], [0, 0, -1.78]]}], "infrared_active_frequencies_cm-1": [78, 107, 111, 204, 271, 425, 441], "permittivity_that_each_adds": [13.5, 2.85, 0.08, 0.0, 7.58, 0.79, 0.22], "other_optical_frequencies_cm-1": [55, 120, 275, 314, 410, 455, 530], "highest_polar_longitudinal_frequency_cm-1": 529}, "ground_state": {"method": "r²SCAN", "program": "our DFT code", "energy_above_hull_meV_per_atom": 0, "magnetic_order_without_4f_moments": "none"}, "notes_on_the_results": {"notes": ["Of the 25.0 that the ions add to the mean permittivity, 13.5 comes from the vibration at 78 cm⁻¹ (kinetic energy 83% Cl and 14% Bi), 7.58 from that at 271 cm⁻¹ (87% O) and 2.85 from that at 107 cm⁻¹ (88% Cl). The polar vibrations' mean frequency, weighted by what each adds and taken over inverse squares, is 99 cm⁻¹.", "The lowest optical vibration's kinetic energy is 97% Bi, and the highest one's 96% O.", "The structure's symmetry forbids piezoelectricity.", "The remaining notes are on the crystal's structure and ground state.", "The ground state's band edges weren't searched for again with spin–orbit coupling, so its gap with that may be too wide."]}, "run_times": {"this_property": ["Our DFT code, r²SCAN DFPT Γ-point phonons, permittivity and Born charges with their ground state (8 atoms, 100 k-points, 400-point k-mesh for the field's response in a reduced basis, 1,176-point k-mesh for the sum of the electric susceptibility): 1.9 min on 16 vCPUs (AMD EPYC)."]}}